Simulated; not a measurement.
{"formula": "Ba3OS2", "space_group": "P-3m1", "property": "band gap under pressure", "method": {"name": "r²SCAN+rVV10, from cells of slightly less and more volume with the shape and atoms relaxed, at 0 K", "program": "dft", "known_error": "In our tests of r²SCAN on nine mostly stiff crystals without moments, the gap's dE/d ln V was on average 1.0 eV from the measured one and its dE/dP 7 meV per GPa, though a soft crystal's error per GPa can be many times that."}, "notes": ["The remaining notes are on the crystal's structure and ground state.", "The gap in r²SCAN+rVV10 is typically 20 to 30% too narrow, by our tests."], "values": {"gap_slope_with_pressure_meV_per_GPa": -27.4, "gap_slope_with_log_volume_eV": 1.45, "least_direct_gap_slope_with_log_volume_eV": 1.9, "hydrostatic_bulk_modulus_GPa": 53.0}, "structure": {"cell": {"a": 4.292, "c": 10.61}, "sites": [["Ba", "1a", 0, 0, 0], ["Ba", "2d", "1/3", "2/3", 0.3632], ["O", "1b", 0, 0, 0.5], ["S", "2d", "1/3", "2/3", 0.8182]], "relaxed_in": "r²SCAN+rVV10", "starting_structure": "a calculated one from the Open Quantum Materials Database"}, "ground_state": {"method": "r²SCAN+rVV10", "program": "dft", "energy_above_hull_meV_per_atom": 77, "band_gap_eV": 2.4, "magnetic_order": "none"}, "notes_on_the_results": {"notes": ["With 2% less and more volume (steps of 0.02 in ln V), and the shape and atoms relaxed, the pressure changes by +1.11 and −1.01 GPa, which is a bulk modulus of 53.0 GPa. Each 1% of volume changes a by 0.34% and c by 0.33%.", "The r²SCAN+rVV10 gap changes by −30 meV when squeezed and by +28 meV when stretched, so dE/d ln V is 1.45 eV and dE/dP is −27.4 meV per GPa.", "The least direct gap changes by −39 meV when squeezed and by +37 meV when stretched, so its dE/d ln V is 1.90 eV and its dE/dP is −35.8 meV per GPa."]}, "run_times": {"this_property": ["r²SCAN+rVV10 relaxation in a fixed cell, 5 runs (6 atoms, 243 k-points): from 4 s (1 step) to 7 s (2 steps) on 16 vCPUs (AMD EPYC), summing to 28 s.", "r²SCAN+rVV10 single point with band energies, 3 runs (6 atoms, 81 k-points, bands at 34 k-points): 7 to 8 s each on 4 vCPUs (AMD EPYC), summing to 23 s.", "Together these used 9.0 vCPU-minutes."]}}